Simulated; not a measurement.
{"formula": "Ce2NiBi4", "space_group": "P-4m2", "property": "magnetic ground state among collinear orders", "method": {"name": "r²SCAN+rVV10", "program": "dft", "known_error": "On compounds of Ce, Yb and the actinides in our tests, it told rightly whether a magnet has a net moment or is an antiferromagnet in 29 of 41, and gave moments to 30 of 43 that have no magnetic order. Its competing phases and elements may have used any of our builds. Put on one zero, their energies agreed within 0.13 meV per atom in nine of ten, but about one magnetic run in fifty ended in another state."}, "notes": ["The moments are spins alone, and a site's is that within a sphere whose radius is about 0.4 of its atom's shortest bond.", "The values with spin–orbit coupling rest on a further run, with no atom moved and the spins started along c. All the others leave it out. A small change in Ce's spin doesn't show that the coupling matters little.", "r²SCAN leaves the 4f electron of trivalent Ce at the Fermi level, which can make an insulator a metal. A partly filled 4f shell has several states in r²SCAN, and a calculation can end in one that is up to 0.1 eV per atom above the lowest.", "r²SCAN+rVV10 can give a metal moments that are too large, or that the real one lacks, and can choose the wrong order.", "The moment on Ce is the spin alone, without the orbital moment, which opposes the spin and is usually larger."], "caution": "Some of these results are doubtful; see the notes after them.", "values": {"magnetic_order": "antiferromagnetic", "kind_of_order_is_decided_in_this_method": true, "net_moment_μB_per_formula_unit": 0.0, "site_moments_μB": {"Ce": [0.9, -0.9]}, "with_spin_orbit": {"sizes_of_spin_moments_μB": {"Ce": 0.88}}, "without_it_on_the_same_k_points": {"sizes_of_spin_moments_μB": {"Ce": 0.9}}, "list_of_orders": [{"order": "the ground state's order (spins opposed in all of the Ce–Ce pairs at 4.51 Å, half at 5.37 Å and half at 6.18 Å)", "energy_meV_per_magnetic_atom": -21}, {"order": "spins opposed in all of the Ni–Ni pairs at 6.38 Å, half of the Ce–Ce pairs at 4.51 Å, half at 5.37 Å and half at 6.18 Å", "energy_meV_per_magnetic_atom": -17.8}, {"order": "spins opposed in none of the Ce–Ce pairs at 4.51 Å, all at 5.37 Å and all at 6.18 Å", "energy_meV_per_magnetic_atom": -3.7}, {"order": "parallel spins (0.1 μB on Ni)", "energy_meV_per_magnetic_atom": 0}]}, "structure": {"cell": {"a": 4.514, "c": 9.615}, "sites": [["Ce", "2g", 0, 0.5, 0.2249], ["Ni", "1a", 0, 0, 0], ["Bi", "1c", 0.5, 0.5, 0.5], ["Bi", "1d", 0, 0, 0.5], ["Bi", "2g", 0, 0.5, 0.8649]], "relaxed_in": "r²SCAN+rVV10", "starting_structure": "a calculated one, made by putting other elements into a structure from the Materials Project or the Crystallography Open Database and relaxing it with the learned potential PET-OMat"}, "ground_state": {"method": "r²SCAN+rVV10", "program": "dft", "energy_above_hull_meV_per_atom": 0}, "notes_on_the_results": {"notes": ["By their coarse meshes of k-points, the list's energies can be several meV off.", "Spins are opposed in all of the Ce–Ce pairs at 4.51 Å and in half at 5.37 Å. The spins form alternating (110) layers, 3.2 Å apart.", "This is the lowest state found from eight collinear starts. The list's distances and energies, per Ce, are from rougher runs with fewer k-points, on the structure relaxed from parallel spins. With the full k-points, and relaxed only where that promised a gain, this state lies 21 meV per Ce below parallel spins. Relaxing this order promised next to no gain, so its structure is the one to which the parallel start relaxed. The list leaves out further states, from −1.7 up."]}}